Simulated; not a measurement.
{"formula": "Sr6Y2Al4O15", "space_group": "C2", "property": "Bader charges", "method": {"name": "r²SCAN, with Bader's analysis of the density", "program": "our DFT code", "known_error": "In our tests on over 100 crystals, our DFT code's and VASP's mean charges of an element differed by 0.01 e in the median, and by about 0.3 e at most, in perchlorates, where our DFT code's match a calculation with all the electrons."}, "notes": ["Sites are numbered by element in the order of the structure's list, and are given only where an element's atoms differ by 0.05 e or more.", "A Bader charge is not an oxidation state: in a salt it's usually smaller, and in an alloy it also counts how the atoms share the space.", "Our own script averages the atoms' charges, and gives any maximum of the density on a bond between two like atoms of a non-metal or metalloid to those atoms.", "The remaining notes are on the crystal's structure and ground state.", "The gap in r²SCAN is typically 20 to 30% too narrow, by our tests."], "structure": {"cell": {"a": 17.58, "b": 5.733, "c": 7.697, "beta": 90.75}, "sites": [["Sr", "2a", 0, 0, 0], ["Sr", "2b", 0, 0.9351, 0.5], ["Sr", "4c", 0.1591, 0.5644, 0.9671], ["Sr", "4c", 0.1733, 0.5451, 0.5042], ["Y", "4c", 0.157, 0.0404, 0.2463], ["Al", "4c", 0.0131, 0.5004, 0.2267], ["Al", "4c", 0.1907, 0.0521, 0.7561], ["O", "2a", 0, 0.5037, 0], ["O", "4c", 0.0432, 0.2159, 0.272], ["O", "4c", 0.0706, 0.6136, 0.6918], ["O", "4c", 0.0883, 0.7039, 0.2589], ["O", "4c", 0.1371, 0.0324, 0.9481], ["O", "4c", 0.1592, 0.0398, 0.5372], ["O", "4c", 0.2399, 0.3199, 0.7667], ["O", "4c", 0.2393, 0.3293, 0.2269]], "relaxed_in": "r²SCAN", "starting_structure": "a calculated one from the Materials Project"}, "values": {"mean_charges_e": {"Sr": 1.61, "Y": 2.21, "Al": 2.54, "O": -1.62}, "charges_of_unlike_sites_e": {"O1": -1.7, "O2": -1.61, "O3": -1.62, "O4": -1.61, "O5": -1.62, "O6": -1.61, "O7": -1.6, "O8": -1.6}, "mean_basin_volumes_Å3": {"Sr": 16.9, "Y": 12.0, "Al": 3.6, "O": 16.5}}, "ground_state": {"method": "r²SCAN", "program": "our DFT code", "energy_above_hull_meV_per_atom": 0, "magnetic_order": "none"}, "run_times": {"this_property": ["Our DFT code, r²SCAN single point with Bader charges (27 atoms, 120 k-points): 29 s on 16 vCPUs (AMD EPYC)."]}}